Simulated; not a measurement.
{"formula": "Pu3Ga4Al7", "space_group": "C2/m", "property": "orbital make-up of the electronic states", "method": {"name": "r²SCAN, with Löwdin's projections of the states", "program": "our DFT code", "known_error": "In our tests on 61 crystals, our DFT code and VASP agreed within 0.05 eV on a centre and 1 point on a share nine times in ten, but another choice of orbitals often changes a share by 10 to 60% of itself, and typically moves a centre by 0.1 eV, or by 0.3 for an early metal's d and 0.7 for a metal's p."}, "notes": ["Our DFT code projects the states on free atoms' orbitals, made orthogonal by Löwdin's method, and our own script averages over energy, so counts and shares are approximate.", "A shell's centre is the mean energy of the middle 80% of its filled states, over all its element's atoms, and its marks are the means around their 10% and 90% points. Its count includes its share of the bonds, so a formally empty shell has one too.", "Energies are from the Fermi level, and states are counted down to −12 eV, or −17 for Pu 6d, Ga 4s, Ga 4p and Al 3p. A shell may have gaps between its marks, so its centre is a mean and needn't be a level. Weight in a distant band can pull a mark far out, and the centre too.", "In reality the 5f states of Pu are much changed by spin–orbit coupling and by correlation, which are left out, so their figures are only a rough guide.", "Densities of states are of both spins, and are converged to about 5%, except beside narrow peaks and in dips. Those at the Fermi level are averaged over about 0.1 eV, so beside a steep edge they take in its tail.", "The rest of the states lies in shells that aren't named, such as most elements' outer s, or in no orbital, as between the atoms. Most metals' empty p shells aren't projected on, so their neighbours' counts and shares take in part of that weight.", "The d shell of Pu is wide enough to take in part of the neighbours' states, so its weight in the filled states and at the Fermi level can be too high.", "The remaining notes are on the crystal's structure and ground state.", "A partly filled 5f shell has several states in r²SCAN, and a calculation can end in one that is up to 0.1 eV per atom above the lowest, with another gap and another ranking of the magnetic orders. In our tests, r²SCAN's volumes for metals with moments on plutonium ran from 6% too small to 10% too large.", "The ground state's moments on plutonium are the spins alone, without the orbital moments that spin–orbit coupling brings. The real moments on plutonium, and their order, may be quite different, and in many such metals they vanish.", "DFT can miss strong correlation in the 5f bands of plutonium, so the real states at the Fermi level may be quite different.", "r²SCAN can give a metal moments that are too large, or that the real one lacks, and can choose the wrong order."], "caution": "The crystal's structure or ground state is in some doubt; see the notes after the results.", "structure": {"cell": {"a": 15.882, "b": 4.238, "c": 9.85, "beta": 126.94}, "sites": [["Pu", "2a", 0, 0, 0], ["Pu", "4i", 0.3173, 0, 0.3136], ["Ga", "4i", 0.1309, 0, 0.8547], ["Ga", "4i", 0.3408, 0, 0.7233], ["Al", "2c", 0, 0, 0.5], ["Al", "4i", 0.1518, 0, 0.4226], ["Al", "4i", 0.3308, 0, 0.9703], ["Al", "4i", 0.4951, 0, 0.7067]], "relaxed_in": "r²SCAN", "starting_structure": "a calculated one from the Alexandria database"}, "values": {"filled_shells": {"Pu 6d": {"electrons_per_atom": 2.7, "centre_eV": -3.06, "lower_mark_eV": -7.7, "upper_mark_eV": -0.6}, "Pu 5f": {"electrons_per_atom": 5.5, "centre_eV": -0.92, "lower_mark_eV": -1.7, "upper_mark_eV": -0.3}, "Ga 4s": {"electrons_per_atom": 0.9, "centre_eV": -7.08, "lower_mark_eV": -9.7, "upper_mark_eV": -2.7}, "Ga 4p": {"electrons_per_atom": 2.1, "centre_eV": -3.38, "lower_mark_eV": -7.2, "upper_mark_eV": -1.0}, "Al 3p": {"electrons_per_atom": 1.9, "centre_eV": -3.69, "lower_mark_eV": -8.3, "upper_mark_eV": -1.0}}, "states_at_the_fermi_level_per_eV_per_atom": 0.54, "mean_states_per_eV_per_atom_in_ranges_from_the_fermi_level": {"−1.5 to 0 eV": 1.02, "−0.3 to 0 eV": 0.66, "0 to 0.3 eV": 0.69, "0 to 1.5 eV": 0.6}, "shares_at_the_fermi_level_percent": {"Pu 5f": 66, "Pu 6d": 12, "Al 3p": 11, "Ga 4p": 5, "Ga 4s": 1, "the rest": 4}, "states_at_the_fermi_level_per_eV_per_atom_of_its_element": {"Pu 6d": 0.31, "Pu 5f": 1.68, "Ga 4s": 0.024, "Ga 4p": 0.1, "Al 3p": 0.12}}, "ground_state": {"method": "r²SCAN", "program": "our DFT code", "energy_above_hull_meV_per_atom": 0, "magnetic_order": "antiferromagnetic"}, "notes_on_the_results": {"notes": ["Within 1.5 eV of the Fermi level the density of states, per eV and atom and averaged over about 0.1 eV, is highest (1.38) at −1.10 eV. It stays above half of that from −1.73 to −0.18 eV, which reaches beyond those 1.5 eV. Within 1.5 eV of the Fermi level it is lowest (0.43) at +0.65 eV.", "The remaining notes are on the crystal's structure and ground state.", "Spin–orbit coupling takes the ground state's density of states at the Fermi level from 0.54 to 0.71 per eV per atom. So large a change may come from a sharp peak, and is then unreliable."]}, "run_times": {"this_property": ["Our DFT code, r²SCAN single point with density of states (28 atoms, 5×5×5 k-mesh, 648-point k-mesh for the density of states, spin-polarised): 6.5 min on 16 vCPUs (AMD EPYC)."]}}